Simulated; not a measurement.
{"formula": "WB4", "space_group": "P6_3/mmc", "property": "the thermal expansion, the Grüneisen parameter, and the volume and bulk modulus when warm", "method": {"name": "quasi-harmonic phonons, starting from the crystal as relaxed in r²SCAN", "program": "The DFT code; the learned potential PET-OMAD; the learned potential PET-MAD; the learned potential PET-OMat", "settings": {"functional": "r2SCAN", "axes": false}, "run_in": "r²SCAN", "by_quantity": ["bulk modulus: r²SCAN, Reuss's bound at 300 K", "Grüneisen parameter: r²SCAN, quasi-harmonic to first order, at 300 K", "heat capacity: r²SCAN, quasi-harmonic to first order, at constant pressure, with the electrons' part, if any, at 300 K", "linear thermal expansion: r²SCAN, quasi-harmonic to first order, at 300 K; a mean over directions", "mean linear thermal expansion: r²SCAN, quasi-harmonic to first order; a mean over directions"], "in_general": "Phonons at a few wavevectors are calculated with the crystal pulled and pushed, after relaxing it in the chosen functional. Grüneisen's relation gives the expansion, at the volume of 0 K. Further anharmonicity and magnetic disorder are left out. For 50 simple crystals at 300 K, PBEsol and r²SCAN were typically 5–10% off measurement, and one time in ten a quarter off (Adachi, 2009; Corruccini and Gniewek, 1961; others). The DFT code gives the forces and stresses. Our own scripts take the compliance and the phonons by finite differences, and sum over the modes. Learned potentials, on structures that they relaxed, usually guide the choice of wavevectors and swelling.", "caveats": ["Learned potentials only chose its wavevectors and screened its stability.", "This first-order formula was chosen here over the full quasi-harmonic one because it matched measured expansions better, and this crystal may have been among those compared.", "Two compounds called WB₄ have this group. This is the stoichiometric one, made under high pressure, and a model of the usual one, which is about WB₄.₂, is calculated apart."]}, "values": {"mean_linear_thermal_expansion_at_300_K_by_r²SCAN_in_10⁻⁶/K": 4.1, "mean_linear_thermal_expansion_from_300_to_1000_K_by_r²SCAN_in_10⁻⁶/K": 6.1, "mean_Grüneisen_parameter_at_300_K_by_r²SCAN": 1.24, "thermal_pressure_coefficient_at_300_K_by_r²SCAN_in_MPa/K": 3.56, "Reuss_bulk_modulus_at_300_K_by_r²SCAN_in_GPa": "285.2 (and 295.2 at 0 K without vibrations)", "heat_capacity_at_constant_pressure_at_300_K_by_r²SCAN_in_J/(K·mol_of_atoms)": 14.4, "volume_at_300_K_with_vibrations_by_r²SCAN_in_Å³_per_atom": "8.34 (and 8.26 without them)", "mean_linear_thermal_expansion_at_300_K_in_the_full_quasi-harmonic_approximation_by_r²SCAN_in_10⁻⁶/K": 4.2, "share_of_the_positive_part_of_the_expansion_at_300_K_that_modes_with_a_negative_Grüneisen_parameter_cancel_by_r²SCAN_in_%": 0}, "structure": {"cell": {"a": 2.951, "c": 10.953}, "sites": [["W", "2c", "1/3", "2/3", 0.25], ["B", "4f", "1/3", "2/3", 0.0458], ["B", "4f", "1/3", "2/3", 0.6112]], "relaxed_in": "r²SCAN", "starting_structure": "a calculated one from the Open Quantum Materials Database"}, "notes_on_the_results": {"notes": ["Thermal expansion, quasi-harmonic to first order, in the DFT code with r²SCAN. The phonons are frozen waves at 2 special wavevectors, in supercells of up to 40 atoms, with the crystal pulled and pushed by up to 0.8%. The wavevectors were chosen by the learned potentials PET-OMAD and PET-MAD, which give 5.9 and 5.1 × 10⁻⁶/K for the mean coefficient, on structures that the potentials relaxed and DFT didn't. In our tests such a set typically missed a denser one's mean coefficient by 1%, and one time in ten by 4%.", "At 300 K the mean linear coefficient is 4.1 × 10⁻⁶/K. The mean coefficient is 0.9 at 100 K, 2.6 at 200 K, 5.2 at 400 K, 5.8 at 500 K, 6.5 at 700 K, 6.9 at 1000 K and 7.1 at 1300 K, and averages 6.1 from 300 to 1000 K. The modes and the stiffness are kept as at 0 K, so a real crystal's coefficient usually rises further when hot.", "At 300 K the coefficient is the mean Grüneisen parameter, 1.24, times the heat capacity, 2.86 J/(K cm³), over three times the bulk modulus, 286.8 GPa by Reuss's bound, all at the volume that zero-point motion gives at 0 K. The first two multiply to the thermal pressure coefficient, by which the pressure rises at fixed volume: 3.56 MPa/K. The full quasi-harmonic approximation, which lets the crystal soften as it swells and here, as a simplification, takes each frequency as a straight line in the strain, gives 4.2 × 10⁻⁶/K, which is no surer.", "The lowest third of the modes, at 292 cm⁻¹ on average and with 59% of their kinetic energy on W, have a Grüneisen parameter of 1.22, and add 2.0 × 10⁻⁶/K to the mean coefficient. For the middle third (591 cm⁻¹, 99% on B) those are 1.20 and 1.2, and for the highest (786 cm⁻¹, 100% on B) 1.37 and 0.9. In our test, a finer set of wavevectors typically moved such a parameter by under 0.1, but by up to 0.4, and a frequency by up to 6%. No mode at these wavevectors has a negative Grüneisen parameter.", "Zero-point motion changes the static crystal's volume by +0.88%, and warming to 300 K by a further +0.16%, which makes 8.34 Å³ per atom. That takes the bulk modulus from the static crystal's 295.2 GPa to 285.2. The heat capacity at 300 K is 14.4 J/(K·mol of atoms) at constant volume, and 14.4 at constant pressure. Of each, 0.1 is the electrons'.", "The calculated modes' frequencies follow, in cm⁻¹ at the volume of 0 K, with each one's Grüneisen parameter under an even pressure in brackets. At q = (1/4, 0, 0), which stands for 50.0% of the zone: 131 (0.89), 150 (1.05), 150 (1.20), 178 (1.38), 183 (1.59), 205 (0.93), 372 (0.93), 401 (0.90), 449 (1.52), 458 (1.22), 471 (1.26), 477 (1.25), 478 (1.18), 523 (1.15), 538 (1.19), 550 (1.16), 626 (1.21), 632 (1.29), 671 (1.46), 674 (1.42), 696 (1.54), 701 (1.55), 702 (1.35), 708 (1.34), 720 (1.36), 735 (1.36), 887 (1.27), 904 (1.24), 911 (1.25), 926 (1.21). At q = (1/4, 1/4, 0), which stands for 50.0% of the zone: 191 (1.36), 193 (1.25), 208 (1.68), 212 (1.07), 214 (1.73), 221 (0.93), 493 (1.13), 496 (0.94), 520 (1.03), 536 (1.20), 538 (1.04), 546 (1.14), 563 (1.15), 572 (1.08), 614 (1.29), 618 (1.16), 619 (1.30), 620 (1.21), 682 (1.35), 690 (1.58), 694 (1.61), 699 (1.44), 711 (1.32), 712 (1.45), 717 (1.33), 720 (1.27), 889 (1.31), 893 (1.29), 895 (1.29), 908 (1.26). Here q is in the reciprocal axes of the conventional cell.", "In DFT the crystal is stable at the wavevectors that were calculated, near the volume that zero-point motion gives it, and hasn't been tested elsewhere. The electrons are smeared by 0.25 eV, which can hide an instability that comes from states near the Fermi level. The crystal is stable throughout the zone in the learned potentials PET-OMAD, PET-MAD and PET-OMat, on structures that the potentials relaxed and DFT didn't. Left out are defects, melting and other changes of phase, and any anharmonicity beyond the modes' shift with strain."], "on_the_method": {"caveats": ["The wavevectors were chosen by the learned potentials PET-OMAD and PET-MAD, which give 5.9 and 5.1 × 10⁻⁶/K for the mean coefficient, on structures that the potentials relaxed and DFT didn't. In our tests such a set typically missed a denser one's mean coefficient by 1%, and one time in ten by 4%.", "For the middle third (591 cm⁻¹, 99% on B) those are 1.20 and 1.2, and for the highest (786 cm⁻¹, 100% on B) 1.37 and 0.9. In our test, a finer set of wavevectors typically moved such a parameter by under 0.1, but by up to 0.4, and a frequency by up to 6%."]}}, "run_times": {"this_calculation": ["The learned potential PET-OMAD, relaxation, and quasi-harmonic phonons in supercells (10-atom unit cell): 77 s on 4 vCPUs (Intel Xeon).", "The learned potential PET-MAD, relaxation, and quasi-harmonic phonons in supercells (10-atom unit cell): 1.9 min on 4 vCPUs (Intel Xeon).", "The learned potential PET-OMat, relaxation, and quasi-harmonic phonons in supercells (10-atom unit cell): 81 s on 4 vCPUs (Intel Xeon).", "r²SCAN single point, 12 runs (10 atoms, 900 k-points): 9 to 10 s each on 4 vCPUs, summing to 1.9 min.", "r²SCAN single point, 20 runs (40 atoms): from 15 s (80 k-points) to 82 s (96 k-points) on 16 vCPUs, summing to 11 min.", "Together these used 3.5 vCPU-hours."]}}